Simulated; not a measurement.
{"formula": "CeCrSbO6", "space_group": "P-31c", "property": "refractive index and optical absorption", "method": {"name": "r²SCAN+U by independent particles, moved to HSE06's gap, without excitons, local fields, phonons or spin–orbit coupling", "program": "dft", "known_error": "We have no test on magnets, and in our tests on 54 other crystals with direct gaps over 1.2 eV, it missed the refractive index measured below the gap by 3% on average."}, "notes": ["Spin–orbit coupling, which is left out, narrows the band gap by an estimated 0.10 eV, and may move the onsets by as much.", "The onsets share the error of HSE06's gap. In our tests on 44 magnetic insulators of 3d metals, HSE06 missed the measured gap, mostly an edge of absorption, by 0.7 eV on average, and was usually too wide.", "The remaining notes are on the crystal's structure and ground state.", "In our tests on oxides, the gap in r²SCAN with a U missed measured ones by 0.5 eV on average, and was about as often too wide as too narrow.", "r²SCAN+U can choose the wrong magnetic order, or give one to a crystal that really has none."], "caution": "Some of these results are doubtful; see the notes after them.", "values": {"refractive_index_at_long_wavelengths": 2.15, "electronic_permittivity": 4.63, "refractive_index_at_589_nm": 2.27, "refractive_index_at_589_nm_by_polarisation": {"across c": 2.26, "along c": 2.3}, "birefringence_at_long_wavelengths": 0.003, "birefringence_at_589_nm": 0.033, "abbe_number": null, "onset_of_direct_absorption_at_1_per_μm_eV": 2.78, "onset_above_band_gap_eV": 0.26, "onset_of_direct_absorption_at_10_per_μm_eV": 2.99, "direct_absorption_at_589_nm_per_μm": 0, "efficiency_of_an_ideal_solar_cell_0.5_μm_thick_by_direct_absorption_percent": 6.8}, "structure": {"cell": {"a": 5.162, "c": 9.775}, "sites": [["Ce", "2b", 0, 0, 0], ["Cr", "2c", "1/3", "2/3", 0.25], ["Sb", "2d", "2/3", "1/3", 0.25], ["O", "12i", 0, 0.3572, 0.639]], "relaxed_in": "r²SCAN+U (U = 1 eV on Ce and 1 eV on Cr)", "starting_structure": "a calculated one from the Alexandria database"}, "ground_state": {"method": "r²SCAN+U", "program": "dft", "energy_above_hull_meV_per_atom": 40, "magnetic_order": "antiferromagnetic"}, "notes_on_the_results": {"notes": ["Every transition is moved up by 1.50 eV, which makes the least direct gap 2.60 eV, as in HSE06. The band gap in HSE06 is 2.52 eV, and without phonons nothing is absorbed between the two.", "The transition across r²SCAN+U's least direct gap is forbidden or nearly so: its Kane energy 2|p|²/m is under 0.01 eV. No transition at that point up to 3.0 eV higher has a mean Kane energy of 1 eV.", "The polarisations' onsets lie close together: their spread, from where one reaches 1 per μm to where all do, is 0.06 eV.", "Up to 10 eV, the mean ε₂, smoothed by 0.1 eV, has peaks of 3.7 at 3.3 eV, 3.1 at 5.7 eV and 4.9 at 8.3 eV.", "The mean index rises by 0.1563 from 656 to 486 nm, for an Abbe number of 8.2, which doesn't count, since the crystal absorbs at or near those wavelengths.", "Sunlight (AM1.5G) offers 5.9 mA/cm² above the band gap of 2.52 eV, of which a film 500 nm thick on a mirror, with no reflection at its front, absorbs 3.4 by direct transitions. With only the radiative loss of a perfect absorber with that gap, a film's efficiency would be 6.8%. That is as uncertain as the absorption near the edge.", "The shift exceeds the gap that it corrects, so the strength of the absorption near the edge is uncertain. Where that absorption is strong, the index is uncertain too, even at long wavelengths. In a magnet one shift for all transitions is crude, and those within an ion's own shell, which colour many such crystals, are missing. If p, d or f levels of Sb form a band edge, spin–orbit coupling mixes them, which can brighten a weak or forbidden transition, though not one that parity forbids. r²SCAN+U misplaces the f levels of Ce, so the transitions from or to them are unreliable.", "The order of its spins splits polarisations that the given structure makes alike, so the spread of the onsets is unsure, and the birefringence may owe something to that order."]}, "run_times": {"this_property": ["HSE06 single point with band energies (36 atoms, 16 k-points, bands at 5 k-points, spin-polarised): 8.9 min on 16 vCPUs (AMD EPYC).", "r²SCAN+U single point with independent-particle optics, 2 runs (36 atoms, 128 k-points, spin-polarised): 52 s (1 k-point for the optics, 113 empty bands) and 3.6 h (168 empty bands, k·p interpolation between the k-points) on 16 vCPUs.", "Together these used 60 vCPU-hours."]}}